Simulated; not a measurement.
{"formula": "Ti4VO8", "space_group": "P1", "property": "orbital make-up of the electronic states", "method": {"name": "r²SCAN+U (U = 1.4 eV on Ti and 1 eV on V), with Löwdin's projections of the states", "program": "our DFT code", "known_error": "In our tests on eleven compounds of Cr to Ni, VASP's U, which acts on other orbitals than our DFT code's, gave the d states 1 to 9 points more of the valence edge, in one made the lowest empty state another band's, and moved the d states' centre up by up to 0.4 eV and the anion's p down by up to 0.6 in the five where those were compared, while another choice of orbitals often changes a share by 10 to 60% of itself."}, "notes": ["Our DFT code projects the states on free atoms' orbitals, made orthogonal by Löwdin's method, and our own script averages over energy, so counts and shares are approximate.", "A shell's centre is the mean energy of the middle 80% of its filled states, over all its element's atoms, and its marks are the means around their 10% and 90% points. Its count includes its share of the bonds, so a formally empty shell has one too.", "What a shell has below the lowest energy that is counted, as in the 2s bands of N, O and F, is left out, so its count can be short.", "Energies are from the valence-band top, and states are counted down to −12 eV. A shell may have gaps between its marks, so its centre is a mean and needn't be a level. Weight in a distant band can pull a mark far out, and the centre too.", "The U lowers the filled states of the shell that it acts on and raises the empty ones, so these figures depend on its size.", "The shares of the highest filled and the lowest empty state are means over any states that are degenerate with them. Those within 0.3 eV can differ, since a flatter band nearby can outweigh that state.", "The rest of the states lies in shells that aren't named, such as most elements' outer s, or in no orbital, as between the atoms. Most metals' empty p shells aren't projected on, so their neighbours' counts and shares take in part of that weight.", "The remaining notes are on the crystal's structure and ground state.", "In our tests on oxides, the gap in r²SCAN with a U missed measured ones by 0.5 eV on average, and was about as often too wide as too narrow.", "r²SCAN+U can choose the wrong magnetic order, or give one to a crystal that really has none.", "With a U, an order of the d orbitals can distort a crystal far more than it really does."], "caution": "The crystal's structure or ground state is in some doubt; see the notes after the results.", "structure": {"cell": {"a": 5.871, "b": 5.909, "c": 5.96, "alpha": 119.55, "beta": 118.81, "gamma": 90.3}, "sites": [["Ti", "1a", 0, 0, 0], ["Ti", "1a", 0.0239, 0.5285, 0.4903], ["Ti", "1a", 0.0529, 0.4919, 0.9843], ["Ti", "1a", 0.527, 0.0202, 0.4913], ["V", "1a", 0.5267, 0.508, 0.4905], ["O", "1a", 0.2498, 0.7675, 0.9913], ["O", "1a", 0.2534, 0.265, 0.0119], ["O", "1a", 0.2572, 0.7302, 0.4489], ["O", "1a", 0.2639, 0.2435, 0.4523], ["O", "1a", 0.7811, 0.7896, 0.5353], ["O", "1a", 0.798, 0.7412, 0.9685], ["O", "1a", 0.801, 0.2665, 0.9911], ["O", "1a", 0.8027, 0.296, 0.5287]], "relaxed_in": "r²SCAN+U (U = 1.4 eV on Ti and 1 eV on V)", "starting_structure": "a calculated one from the Alexandria database"}, "values": {"filled_shells": {"Ti 3d": {"electrons_per_atom": 2.1, "centre_eV": -4.53, "lower_mark_eV": -6.8, "upper_mark_eV": -0.6}, "V 3d": {"electrons_per_atom": 3.4, "centre_eV": -1.83, "lower_mark_eV": -6.1, "upper_mark_eV": -0.1}, "O 2p": {"electrons_per_atom": 4.9, "centre_eV": -5.1, "lower_mark_eV": -6.7, "upper_mark_eV": -3.3}}, "shares_within_0.3_eV_of_the_valence_band_top_percent": {"V 3d": 71, "Ti 3d": 15, "O 2p": 13, "the rest": 1}, "shares_within_0.3_eV_of_the_conduction_band_bottom_percent": {"Ti 3d": 82, "O 2p": 10, "V 3d": 6, "the rest": 2}, "shares_of_the_highest_filled_state_percent": {"V 3d": 73, "O 2p": 15, "Ti 3d": 11, "the rest": 1}, "shares_of_the_lowest_empty_state_percent": {"Ti 3d": 81, "O 2p": 10, "V 3d": 7, "the rest": 2}}, "ground_state": {"method": "r²SCAN+U", "program": "our DFT code", "energy_above_hull_meV_per_atom": 152, "magnetic_order": "antiferromagnetic"}, "notes_on_the_results": {"notes": ["The remaining notes are on the crystal's structure and ground state.", "The crystal's relaxation began in space group C2/m with 13 atoms in the primitive cell, and didn't keep that symmetry.", "The electrons with a U may settle in several states, and this is the lowest that a search found in this cell."]}, "run_times": {"this_property": ["Our DFT code, r²SCAN+U single point with density of states (26 atoms, 100 k-points, 630-point k-mesh for the density of states, spin-polarised): 6.9 min on 16 vCPUs (AMD EPYC)."]}}